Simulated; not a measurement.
{"formula": "TbCr3(BO3)4", "space_group": "R32", "property": "refractive index and optical absorption", "method": {"name": "r²SCAN+U by independent particles, moved to HSE06's gap, without excitons, local fields, phonons or spin–orbit coupling", "program": "our DFT code", "known_error": "We have no test on magnets or with 4f electrons held in the core, and in our tests on 54 other crystals with direct gaps over 1.2 eV, it missed the refractive index measured below the gap by 3% on average."}, "notes": ["In a magnet one shift for all transitions is crude, and those within an ion's own shell, which colour many such crystals, are missing. The 4f electrons of Tb are held in the core, so every transition from or to them is missing, and the real crystal can absorb light below these onsets.", "The onsets share the error of HSE06's gap. In our tests on 44 magnetic insulators of 3d metals, HSE06 missed the measured gap, mostly an edge of absorption, by 0.7 eV on average, and was usually too wide.", "The remaining notes are on the crystal's structure and ground state.", "Tb is calculated as trivalent, with its 4f electrons held in the core, so their moment and levels are left out. Its PAW file is pslibrary's, regenerated with an added f projector that was set by agreement with VASP.", "Tb's filled 4f level can really lie above the anions' bands, and narrow the gap greatly.", "In our tests on oxides, the gap in r²SCAN with a U missed measured ones by 0.5 eV on average, and was about as often too wide as too narrow.", "r²SCAN+U can choose the wrong magnetic order, or give one to a crystal that really has none."], "structure": {"cell": {"a": 9.48, "c": 7.487}, "sites": [["Tb", "3a", 0, 0, 0], ["Cr", "9d", 0.5548, 0, 0], ["B", "3b", 0, 0, 0.5], ["B", "9e", 0.4439, 0, 0.5], ["O", "9e", 0.5894, 0, 0.5], ["O", "9e", 0.8549, 0, 0.5], ["O", "18f", 0.0284, 0.2138, 0.1818]], "relaxed_in": "r²SCAN+U (U = 1 eV on Cr)", "starting_structure": "a calculated one from the Alexandria database"}, "values": {"refractive_index_at_long_wavelengths": 1.88, "electronic_permittivity": 3.55, "refractive_index_at_589_nm": 1.91, "refractive_index_at_589_nm_by_polarisation": {"across c": 1.94, "along c": 1.86}, "birefringence_at_long_wavelengths": 0.074, "birefringence_at_589_nm": 0.079, "abbe_number": 42, "onset_of_direct_absorption_at_1_per_μm_eV": 5.02, "onset_above_band_gap_eV": 0.2, "onset_of_direct_absorption_at_10_per_μm_eV": 5.4, "direct_absorption_at_589_nm_per_μm": 0, "efficiency_of_an_ideal_solar_cell_0.5_μm_thick_by_direct_absorption_percent": 0.0}, "ground_state": {"method": "r²SCAN+U", "program": "our DFT code", "energy_above_hull_meV_per_atom": 12, "magnetic_order_without_4f_moments": "ferromagnetic"}, "notes_on_the_results": {"notes": ["Every transition is moved up by 1.61 eV, which makes the least direct gap 4.89 eV, as in HSE06. The band gap in HSE06 is 4.81 eV, and without phonons nothing is absorbed between the two.", "The transition across r²SCAN+U's least direct gap, at Γ, is weak: its Kane energy 2|p|²/m is 0.16 eV, as a mean over polarisations (0.00 across c and 0.47 along c). The first transition at that point whose mean Kane energy is 1 eV or more lies 2.22 eV higher.", "Some polarisation reaches 1 per μm at 4.91 eV, and at 5.03 eV all of them do, a spread of 0.12 eV. By axis, it is first reached at 5.03 eV across c and 4.91 eV along c.", "Up to 12 eV, the mean ε₂, smoothed by 0.1 eV, has peaks of 1.3 at 5.8 eV and 4.4 at 8.3 eV."]}, "run_times": {"this_property": ["Our DFT code, HSE06 single point with band energies (20 atoms, 3×3×3 k-mesh, bands at 7 k-points, spin-polarised): 93 s on 16 vCPUs (AMD EPYC).", "Our DFT code, r²SCAN+U single point with independent-particle optics (20 atoms, 256 k-points, 142 bands, k·p interpolation between the k-points, spin-polarised): 56 s on 16 vCPUs (AMD EPYC).", "Our DFT code, r²SCAN+U single point with independent-particle optics (20 atoms, 256 k-points, 1 k-point for the optics, 49 empty bands, spin-polarised): 23 s on 16 vCPUs (AMD EPYC).", "Together these used 46 vCPU-minutes."]}}